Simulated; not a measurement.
{"material": "amorphous La₀.₆Si₀.₄O₁.₄₆N₀.₁₆ on 4H-SiC", "family": "amorphous insulators on GaN and silicon carbide", "design": {"channel": "4H-SiC", "host": "La", "guest": "Si", "share": 0.4, "nitrogen": 0.1}, "what": "one periodic stack of amorphous La₀.₆Si₀.₄O₁.₄₆N₀.₁₆ and 4H-SiC(0001), with two interfaces", "formula": "La21C120H24N7O61Si134", "method": "Quenched from the melt with the learned potential PET-MAD, and partly relaxed in r²SCAN with the channel's inner planes held. The barriers use this stack's line-up, HSE06 edges for the channel, and dielectric-dependent PBE0 edges for the vibrating glass. The channel is two mirrored halves, whose backs are capped with hydrogen and face each other across a gap.", "check_against_measurements": {"summary": "Barriers for holes were compared with 18 photoemission values from three groups, mostly of simple oxides on GaN. A change of insulator within one group's values was 0.63 eV off, against 1.03 eV for predicting no change, but among the metal oxides alone it was hardly better than predicting no change. Barriers for electrons failed the same check (1.6 eV off, no better than no change), and oxynitrides, the interface's own dipole and the other properties are unchecked.", "properties": {"barrier for holes": {"bar": "missed, with an error in a change of 0.63 eV, where 0.5 was allowed and predicting no change gives 1.03", "least_change_taken_as_resolved": "0.65 eV"}}, "failed": {"barrier for electrons": "an error in a change of 1.63 eV, against a bar of 0.50 and 1.60 for predicting no change"}}, "known_limit": "Against 12 measured cases on GaN and SiC, ten of this method's conduction edges were within about 0.8 eV, as often high as low. MgO's was about 3 eV too low, and that of an oxide of Al and Ti 1.5 eV too high. So a change in the barrier for electrons between insulators was no better than predicting none.", "caveats": ["By our own rule, a cell is partly crystallised if its cations' strongest Bragg peak is over half a perfect crystal's. Glassy ones have 0.15 to 0.4 of it, and some lie between.", "The hybrid's gaps of these glasses can miss those of real films by about 2 eV either way. Silica's is 9.9 eV against a measured 8.9 (Afanas'ev and Stesmans, 2000), and MgO's barriers on GaN are 2.3 eV for holes and 0.1 for electrons, against a measured 1.2 and 2.8 (Supardan and colleagues, 2019)."], "quench_ps": 13.8, "partly_crystallised": false, "strongest_bragg_peak_of_the_cations": 0.295, "barriers_ev": {"electrons": 1.382, "holes": 0.845}, "r2scan_gap_at_one_k_point_ev": 2.666, "largest_force_left_ev_angstrom": 0.029, "structure_from_learned_potential": {"lattice_angstrom": [[9.228, 5.328, 0.0], [-9.228, 5.328, 0.0], [0.0, 0.0, 44.971]], "sites_fractional": [["Si", 0.9972, 0.4999, 0.6124], ["Si", 0.1656, 0.8335, 0.6117], ["Si", 0.0033, 0.0051, 0.6089], ["Si", 0.1644, 0.3339, 0.6054], ["Si", 0.3394, 0.6648, 0.6129], ["Si", 0.333, 0.1745, 0.6104], ["Si", 0.5013, 0.5011, 0.6066], ["Si", 0.6704, 0.8395, 0.608], ["Si", 0.5036, 0.0027, 0.6102], ["Si", 0.663, 0.3327, 0.6088], ["Si", 0.8365, 0.6755, 0.6093], ["Si", 0.8329, 0.1675, 0.6074], ["C", 0.1696, 0.6657, 0.5987], ["C", 0.3353, 0.0046, 0.5986], ["C", 0.1686, 0.169, 0.5941], ["C", 0.3342, 0.5026, 0.5946], ["C", 0.499, 0.8338, 0.5965], ["C", 0.4986, 0.3338, 0.5942], ["C", 0.6674, 0.6707, 0.5955], ["C", 0.8357, 0.003, 0.5941], ["C", 0.6661, 0.1667, 0.5949], ["C", 0.8336, 0.5035, 0.5966], ["C", 0.0038, 0.8375, 0.5953], ["C", 0.9976, 0.3357, 0.5955], ["Si", 0.1672, 0.6662, 0.5548], ["Si", 0.3337, 0.0011, 0.5544], ["Si", 0.1673, 0.1666, 0.5527], ["Si", 0.3335, 0.5013, 0.5528], ["Si", 0.499, 0.833, 0.5537], ["Si", 0.4992, 0.3328, 0.5528], ["Si", 0.667, 0.6675, 0.5531], ["Si", 0.8338, 0.0004, 0.5527], ["Si", 0.6661, 0.1662, 0.553], ["Si", 0.834, 0.501, 0.554], ["Si", 0.0009, 0.8338, 0.5535], ["Si", 0.9991, 0.334, 0.5531], ["C", 0.1667, 0.5, 0.5395], ["C", 0.3333, 0.8333, 0.5395], ["C", 0.1667, 1.0, 0.5395], ["C", 0.3333, 0.3333, 0.5395], ["C", 0.5, 0.6667, 0.5395], ["C", 0.5, 0.1667, 0.5395], ["C", 0.6667, 0.5, 0.5395], ["C", 0.8333, 0.8333, 0.5395], ["C", 0.6667, 1.0, 0.5395], ["C", 0.8333, 0.3333, 0.5395], ["C", 0.0, 0.6667, 0.5395], ["C", 0.0, 0.1667, 0.5395], ["Si", 0.1667, 0.5, 0.4974], ["Si", 0.3333, 0.8333, 0.4974], ["Si", 0.1667, 1.0, 0.4974], ["Si", 0.3333, 0.3333, 0.4974], ["Si", 0.5, 0.6667, 0.4974], ["Si", 0.5, 0.1667, 0.4974], ["Si", 0.6667, 0.5, 0.4974], ["Si", 0.8333, 0.8333, 0.4974], ["Si", 0.6667, 1.0, 0.4974], ["Si", 0.8333, 0.3333, 0.4974], ["Si", 0.0, 0.6667, 0.4974], ["Si", 0.0, 0.1667, 0.4974], ["C", 0.1667, 0.6667, 0.4834], ["C", 0.3333, 0.0, 0.4834], ["C", 0.1667, 0.1667, 0.4834], ["C", 0.3333, 0.5, 0.4834], ["C", 0.5, 0.8333, 0.4834], ["C", 0.5, 0.3333, 0.4834], ["C", 0.6667, 0.6667, 0.4834], ["C", 0.8333, 0.0, 0.4834], ["C", 0.6667, 0.1667, 0.4834], ["C", 0.8333, 0.5, 0.4834], ["C", 0.0, 0.8333, 0.4834], ["C", 0.0, 0.3333, 0.4834], ["Si", 0.1667, 0.6667, 0.4414], ["Si", 0.3333, 0.0, 0.4414], ["Si", 0.1667, 0.1667, 0.4414], ["Si", 0.3333, 0.5, 0.4414], ["Si", 0.5, 0.8333, 0.4414], ["Si", 0.5, 0.3333, 0.4414], ["Si", 0.6667, 0.6667, 0.4414], ["Si", 0.8333, 0.0, 0.4414], ["Si", 0.6667, 0.1667, 0.4414], ["Si", 0.8333, 0.5, 0.4414], ["Si", 0.0, 0.8333, 0.4414], ["Si", 0.0, 0.3333, 0.4414], ["C", 1.0, 0.5, 0.4275], ["C", 0.1667, 0.8333, 0.4275], ["C", 0.0, 0.0, 0.4275], ["C", 0.1667, 0.3333, 0.4275], ["C", 0.3333, 0.6667, 0.4275], ["C", 0.3333, 0.1667, 0.4275], ["C", 0.5, 0.5, 0.4275], ["C", 0.6667, 0.8333, 0.4275], ["C", 0.5, 1.0, 0.4275], ["C", 0.6667, 0.3333, 0.4275], ["C", 0.8333, 0.6667, 0.4275], ["C", 0.8333, 0.1667, 0.4275], ["Si", 1.0, 0.5, 0.3854], ["Si", 0.1667, 0.8333, 0.3854], ["Si", 0.0, 0.0, 0.3854], ["Si", 0.1667, 0.3333, 0.3854], ["Si", 0.3333, 0.6667, 0.3854], ["Si", 0.3333, 0.1667, 0.3854], ["Si", 0.5, 0.5, 0.3854], ["Si", 0.6667, 0.8333, 0.3854], ["Si", 0.5, 1.0, 0.3854], ["Si", 0.6667, 0.3333, 0.3854], ["Si", 0.8333, 0.6667, 0.3854], ["Si", 0.8333, 0.1667, 0.3854], ["C", 0.1667, 0.6667, 0.3714], ["C", 0.3333, 0.0, 0.3714], ["C", 0.1667, 0.1667, 0.3714], ["C", 0.3333, 0.5, 0.3714], ["C", 0.5, 0.8333, 0.3714], ["C", 0.5, 0.3333, 0.3714], ["C", 0.6667, 0.6667, 0.3714], ["C", 0.8333, 0.0, 0.3714], ["C", 0.6667, 0.1667, 0.3714], ["C", 0.8333, 0.5, 0.3714], ["C", 0.0, 0.8333, 0.3714], ["C", 0.0, 0.3333, 0.3714], ["H", 0.1667, 0.6667, 0.3476], ["H", 0.3333, 0.0, 0.3476], ["H", 0.1667, 0.1667, 0.3476], ["H", 0.3333, 0.5, 0.3476], ["H", 0.5, 0.8333, 0.3476], ["H", 0.5, 0.3333, 0.3476], ["H", 0.6667, 0.6667, 0.3476], ["H", 0.8333, 0.0, 0.3476], ["H", 0.6667, 0.1667, 0.3476], ["H", 0.8333, 0.5, 0.3476], ["H", 0.0, 0.8333, 0.3476], ["H", 0.0, 0.3333, 0.3476], ["Si", 0.9994, 0.5011, 0.9998], ["Si", 0.1656, 0.8361, 0.9979], ["Si", 0.0063, 0.0068, 0.9991], ["Si", 0.1708, 0.3372, 0.0025], ["Si", 0.3334, 0.6682, 0.9982], ["Si", 0.3366, 0.1684, 0.0023], ["Si", 0.5045, 0.5061, 0.0014], ["Si", 0.6638, 0.8291, 0.0004], ["Si", 0.5036, 0.0022, 0.9996], ["Si", 0.6699, 0.3356, 0.0022], ["Si", 0.8293, 0.6668, 0.9998], ["Si", 0.8349, 0.1716, 0.0015], ["C", 0.1664, 0.6687, 0.0123], ["C", 0.3345, 0.0001, 0.0136], ["C", 0.1688, 0.1688, 0.0152], ["C", 0.3358, 0.5041, 0.0141], ["C", 0.4997, 0.8334, 0.0135], ["C", 0.5028, 0.3365, 0.0141], ["C", 0.6685, 0.6691, 0.0157], ["C", 0.8348, 0.0017, 0.0118], ["C", 0.6681, 0.1681, 0.0151], ["C", 0.8356, 0.5039, 0.0144], ["C", 0.999, 0.8362, 0.0122], ["C", 0.0028, 0.3365, 0.0144], ["Si", 0.1667, 0.6673, 0.0553], ["Si", 0.3333, 0.9994, 0.0558], ["Si", 0.1666, 0.1664, 0.0568], ["Si", 0.3339, 0.5014, 0.0563], ["Si", 0.4995, 0.8329, 0.0557], ["Si", 0.5006, 0.3339, 0.0565], ["Si", 0.667, 0.6672, 0.0568], ["Si", 0.8336, 1.0, 0.0556], ["Si", 0.6666, 0.1665, 0.0566], ["Si", 0.8341, 0.5012, 0.0563], ["Si", 0.9999, 0.834, 0.0554], ["Si", 0.0005, 0.3343, 0.0565], ["C", 0.1667, 0.5, 0.0699], ["C", 0.3333, 0.8333, 0.0699], ["C", 0.1667, 1.0, 0.0699], ["C", 0.3333, 0.3333, 0.0699], ["C", 0.5, 0.6667, 0.0699], ["C", 0.5, 0.1667, 0.0699], ["C", 0.6667, 0.5, 0.0699], ["C", 0.8333, 0.8333, 0.0699], ["C", 0.6667, 1.0, 0.0699], ["C", 0.8333, 0.3333, 0.0699], ["C", 0.0, 0.6667, 0.0699], ["C", 0.0, 0.1667, 0.0699], ["Si", 0.1667, 0.5, 0.112], ["Si", 0.3333, 0.8333, 0.112], ["Si", 0.1667, 1.0, 0.112], ["Si", 0.3333, 0.3333, 0.112], ["Si", 0.5, 0.6667, 0.112], ["Si", 0.5, 0.1667, 0.112], ["Si", 0.6667, 0.5, 0.112], ["Si", 0.8333, 0.8333, 0.112], ["Si", 0.6667, 1.0, 0.112], ["Si", 0.8333, 0.3333, 0.112], ["Si", 0.0, 0.6667, 0.112], ["Si", 0.0, 0.1667, 0.112], ["C", 0.1667, 0.6667, 0.126], ["C", 0.3333, 0.0, 0.126], ["C", 0.1667, 0.1667, 0.126], ["C", 0.3333, 0.5, 0.126], ["C", 0.5, 0.8333, 0.126], ["C", 0.5, 0.3333, 0.126], ["C", 0.6667, 0.6667, 0.126], ["C", 0.8333, 0.0, 0.126], ["C", 0.6667, 0.1667, 0.126], ["C", 0.8333, 0.5, 0.126], ["C", 0.0, 0.8333, 0.126], ["C", 0.0, 0.3333, 0.126], ["Si", 0.1667, 0.6667, 0.168], ["Si", 0.3333, 0.0, 0.168], ["Si", 0.1667, 0.1667, 0.168], ["Si", 0.3333, 0.5, 0.168], ["Si", 0.5, 0.8333, 0.168], ["Si", 0.5, 0.3333, 0.168], ["Si", 0.6667, 0.6667, 0.168], ["Si", 0.8333, 0.0, 0.168], ["Si", 0.6667, 0.1667, 0.168], ["Si", 0.8333, 0.5, 0.168], ["Si", 0.0, 0.8333, 0.168], ["Si", 0.0, 0.3333, 0.168], ["C", 1.0, 0.5, 0.1818], ["C", 0.1667, 0.8333, 0.1818], ["C", 0.0, 0.0, 0.1818], ["C", 0.1667, 0.3333, 0.1818], ["C", 0.3333, 0.6667, 0.1818], ["C", 0.3333, 0.1667, 0.1818], ["C", 0.5, 0.5, 0.1818], ["C", 0.6667, 0.8333, 0.1818], ["C", 0.5, 1.0, 0.1818], ["C", 0.6667, 0.3333, 0.1818], ["C", 0.8333, 0.6667, 0.1818], ["C", 0.8333, 0.1667, 0.1818], ["Si", 1.0, 0.5, 0.224], ["Si", 0.1667, 0.8333, 0.224], ["Si", 0.0, 0.0, 0.224], ["Si", 0.1667, 0.3333, 0.224], ["Si", 0.3333, 0.6667, 0.224], ["Si", 0.3333, 0.1667, 0.224], ["Si", 0.5, 0.5, 0.224], ["Si", 0.6667, 0.8333, 0.224], ["Si", 0.5, 1.0, 0.224], ["Si", 0.6667, 0.3333, 0.224], ["Si", 0.8333, 0.6667, 0.224], ["Si", 0.8333, 0.1667, 0.224], ["C", 0.1667, 0.6667, 0.238], ["C", 0.3333, 0.0, 0.238], ["C", 0.1667, 0.1667, 0.238], ["C", 0.3333, 0.5, 0.238], ["C", 0.5, 0.8333, 0.238], ["C", 0.5, 0.3333, 0.238], ["C", 0.6667, 0.6667, 0.238], ["C", 0.8333, 0.0, 0.238], ["C", 0.6667, 0.1667, 0.238], ["C", 0.8333, 0.5, 0.238], ["C", 0.0, 0.8333, 0.238], ["C", 0.0, 0.3333, 0.238], ["H", 0.1667, 0.6667, 0.2618], ["H", 0.3333, 0.0, 0.2618], ["H", 0.1667, 0.1667, 0.2618], ["H", 0.3333, 0.5, 0.2618], ["H", 0.5, 0.8333, 0.2618], ["H", 0.5, 0.3333, 0.2618], ["H", 0.6667, 0.6667, 0.2618], ["H", 0.8333, 0.0, 0.2618], ["H", 0.6667, 0.1667, 0.2618], ["H", 0.8333, 0.5, 0.2618], ["H", 0.0, 0.8333, 0.2618], ["H", 0.0, 0.3333, 0.2618], ["Si", 0.3257, 0.3582, 0.6568], ["O", 0.8428, 0.6896, 0.7121], ["La", 0.8873, 0.448, 0.872], ["O", 0.409, 0.858, 0.8173], ["O", 0.7717, 0.8373, 0.7619], ["O", 0.1282, 0.9528, 0.7063], ["La", 0.6925, 0.6687, 0.8679], ["O", 0.5138, 0.0057, 0.9638], ["O", 0.834, 0.6945, 0.6451], ["O", 0.3521, 0.6089, 0.7633], ["La", 0.7726, 0.4993, 0.6756], ["Si", 0.1773, 0.1535, 0.7905], ["O", 0.5947, 0.5831, 0.8175], ["O", 0.8363, 0.1927, 0.9648], ["La", 0.0225, 0.8824, 0.9027], ["La", 0.2956, 0.8889, 0.6889], ["O", 0.1644, 0.8327, 0.6474], ["O", 0.1471, 0.5094, 0.8887], ["N", 0.3116, 0.4231, 0.6903], ["Si", 0.6799, 0.0085, 0.6601], ["N", 0.2277, 0.8713, 0.8593], ["La", 0.9296, 0.0817, 0.8427], ["O", 0.9737, 0.4737, 0.9633], ["La", 0.9959, 0.3178, 0.6856], ["O", 0.329, 0.6625, 0.9618], ["O", 0.7198, 0.0069, 0.694], ["La", 0.4089, 0.0091, 0.7751], ["O", 0.0392, 0.0437, 0.9615], ["O", 0.9451, 0.053, 0.8926], ["O", 0.4291, 0.0805, 0.9023], ["Si", 0.8309, 0.3984, 0.7668], ["O", 0.6688, 0.2539, 0.7553], ["O", 0.9717, 0.8778, 0.849], ["O", 0.4546, 0.103, 0.7195], ["N", 0.1378, 0.816, 0.8051], ["O", 0.3534, 0.6926, 0.7059], ["N", 0.2431, 0.7964, 0.7434], ["Si", 0.6756, 0.6737, 0.9445], ["O", 0.8219, 0.5423, 0.7612], ["O", 0.5212, 0.5252, 0.9654], ["Si", 0.6118, 0.2506, 0.7206], ["O", 0.2056, 0.6088, 0.8332], ["O", 0.3644, 0.6581, 0.6502], ["O", 0.6814, 0.8683, 0.6446], ["O", 0.173, 0.337, 0.6421], ["O", 0.528, 0.9996, 0.6481], ["La", 0.8851, 0.8854, 0.6831], ["O", 0.2012, 0.0592, 0.7644], ["O", 0.6855, 0.8743, 0.8464], ["N", 0.8596, 0.3725, 0.8029], ["O", 0.7509, 0.2824, 0.7006], ["Si", 0.2387, 0.7777, 0.829], ["O", 0.9828, 0.4815, 0.6488], ["La", 0.026, 0.7909, 0.7537], ["Si", 0.1305, 0.922, 0.8342], ["O", 0.3278, 0.1777, 0.9655], ["O", 0.1809, 0.3275, 0.9655], ["O", 0.2469, 0.2452, 0.9179], ["La", 0.519, 0.0054, 0.8627], ["O", 0.0235, 0.1531, 0.7861], ["Si", 0.8282, 0.3332, 0.9488], ["La", 0.7582, 0.0094, 0.923], ["O", 0.7653, 0.1926, 0.8499], ["La", 0.4547, 0.3475, 0.8311], ["Si", 0.1929, 0.1905, 0.9508], ["Si", 0.7261, 0.2116, 0.8151], ["O", 0.0065, 0.0206, 0.6443], ["O", 0.7107, 0.0694, 0.7971], ["O", 0.3727, 0.5125, 0.865], ["O", 0.8187, 0.1551, 0.6448], ["La", 0.6362, 0.6003, 0.7405], ["O", 0.7884, 0.8023, 0.92], ["O", 0.5732, 0.5701, 0.9157], ["O", 0.1616, 0.8429, 0.962], ["O", 0.5795, 0.6703, 0.6938], ["O", 0.522, 0.88, 0.7518], ["O", 0.1118, 0.3451, 0.8394], ["O", 0.5744, 0.3792, 0.7151], ["La", 0.3415, 0.867, 0.9293], ["O", 0.4813, 0.485, 0.6432], ["O", 0.8023, 0.6568, 0.9635], ["O", 0.0142, 0.151, 0.7137], ["La", 0.5435, 0.3064, 0.918], ["O", 0.9564, 0.383, 0.7478], ["Si", 0.3636, 0.7384, 0.7421], ["La", 0.5819, 0.7826, 0.8014], ["La", 0.128, 0.424, 0.7868], ["O", 0.6188, 0.4042, 0.8698], ["O", 0.6596, 0.8064, 0.9639], ["La", 0.2505, 0.1892, 0.7192], ["O", 0.5591, 0.1868, 0.8171], ["O", 0.5288, 0.87, 0.9027], ["O", 0.3017, 0.3227, 0.7842], ["O", 0.325, 0.2065, 0.6479], ["O", 0.6428, 0.3192, 0.6439], ["O", 0.8945, 0.6512, 0.8879], ["N", 0.7831, 0.2999, 0.9137], ["La", 0.3259, 0.5073, 0.9223], ["La", 0.8012, 0.0577, 0.7481], ["N", 0.2024, 0.1017, 0.8245], ["Si", 0.4144, 0.6109, 0.6833], ["Si", 0.2147, 0.4921, 0.8576], ["O", 0.6867, 0.3344, 0.9657]]}, "structure_after_r2scan": {"lattice_angstrom": [[9.228, 5.328, 0.0], [-9.228, 5.328, 0.0], [0.0, 0.0, 44.971]], "sites_fractional": [["Si", 0.9968, 0.4972, 0.6125], ["Si", 0.1649, 0.831, 0.6116], ["Si", 0.0019, 0.0025, 0.609], ["Si", 0.1636, 0.3314, 0.6057], ["Si", 0.3384, 0.6624, 0.6128], ["Si", 0.3318, 0.1714, 0.6102], ["Si", 0.4992, 0.4983, 0.6066], ["Si", 0.6693, 0.8368, 0.6078], ["Si", 0.5028, 0.0003, 0.6103], ["Si", 0.661, 0.3302, 0.6087], ["Si", 0.835, 0.6722, 0.6093], ["Si", 0.8318, 0.1649, 0.6075], ["C", 0.1687, 0.6636, 0.5985], ["C", 0.3347, 0.0023, 0.5984], ["C", 0.1672, 0.1666, 0.594], ["C", 0.3327, 0.5004, 0.5944], ["C", 0.4981, 0.8318, 0.5963], ["C", 0.4975, 0.3319, 0.594], ["C", 0.6659, 0.6681, 0.5954], ["C", 0.8346, 0.0008, 0.594], ["C", 0.6655, 0.165, 0.5949], ["C", 0.8328, 0.5009, 0.5966], ["C", 0.0026, 0.835, 0.5953], ["C", 0.997, 0.3331, 0.5955], ["Si", 0.167, 0.6655, 0.555], ["Si", 0.3338, 0.0008, 0.5545], ["Si", 0.1671, 0.1661, 0.5528], ["Si", 0.3332, 0.5009, 0.553], ["Si", 0.4987, 0.8325, 0.5538], ["Si", 0.499, 0.3325, 0.5529], ["Si", 0.6667, 0.667, 0.5532], ["Si", 0.8337, 0.0001, 0.5528], ["Si", 0.666, 0.1659, 0.5532], ["Si", 0.8339, 0.5005, 0.5542], ["Si", 0.0007, 0.8334, 0.5537], ["Si", 0.9989, 0.3335, 0.5533], ["C", 0.1667, 0.5, 0.5395], ["C", 0.3333, 0.8333, 0.5395], ["C", 0.1667, 1.0, 0.5395], ["C", 0.3333, 0.3333, 0.5395], ["C", 0.5, 0.6667, 0.5395], ["C", 0.5, 0.1667, 0.5395], ["C", 0.6667, 0.5, 0.5395], ["C", 0.8333, 0.8333, 0.5395], ["C", 0.6667, 1.0, 0.5395], ["C", 0.8333, 0.3333, 0.5395], ["C", 0.0, 0.6667, 0.5395], ["C", 0.0, 0.1667, 0.5395], ["Si", 0.1667, 0.5, 0.4974], ["Si", 0.3333, 0.8333, 0.4974], ["Si", 0.1667, 1.0, 0.4974], ["Si", 0.3333, 0.3333, 0.4974], ["Si", 0.5, 0.6667, 0.4974], ["Si", 0.5, 0.1667, 0.4974], ["Si", 0.6667, 0.5, 0.4974], ["Si", 0.8333, 0.8333, 0.4974], ["Si", 0.6667, 1.0, 0.4974], ["Si", 0.8333, 0.3333, 0.4974], ["Si", 0.0, 0.6667, 0.4974], ["Si", 0.0, 0.1667, 0.4974], ["C", 0.1667, 0.6667, 0.4834], ["C", 0.3333, 0.0, 0.4834], ["C", 0.1667, 0.1667, 0.4834], ["C", 0.3333, 0.5, 0.4834], ["C", 0.5, 0.8333, 0.4834], ["C", 0.5, 0.3333, 0.4834], ["C", 0.6667, 0.6667, 0.4834], ["C", 0.8333, 0.0, 0.4834], ["C", 0.6667, 0.1667, 0.4834], ["C", 0.8333, 0.5, 0.4834], ["C", 0.0, 0.8333, 0.4834], ["C", 0.0, 0.3333, 0.4834], ["Si", 0.1667, 0.6667, 0.4414], ["Si", 0.3333, 0.0, 0.4414], ["Si", 0.1667, 0.1667, 0.4414], ["Si", 0.3333, 0.5, 0.4414], ["Si", 0.5, 0.8333, 0.4414], ["Si", 0.5, 0.3333, 0.4414], ["Si", 0.6667, 0.6667, 0.4414], ["Si", 0.8333, 0.0, 0.4414], ["Si", 0.6667, 0.1667, 0.4414], ["Si", 0.8333, 0.5, 0.4414], ["Si", 0.0, 0.8333, 0.4414], ["Si", 0.0, 0.3333, 0.4414], ["C", 1.0, 0.5, 0.4275], ["C", 0.1667, 0.8333, 0.4275], ["C", 0.0, 0.0, 0.4275], ["C", 0.1667, 0.3333, 0.4275], ["C", 0.3333, 0.6667, 0.4275], ["C", 0.3333, 0.1667, 0.4275], ["C", 0.5, 0.5, 0.4275], ["C", 0.6667, 0.8333, 0.4275], ["C", 0.5, 1.0, 0.4275], ["C", 0.6667, 0.3333, 0.4275], ["C", 0.8333, 0.6667, 0.4275], ["C", 0.8333, 0.1667, 0.4275], ["Si", 1.0, 0.5, 0.3854], ["Si", 0.1667, 0.8333, 0.3854], ["Si", 0.0, 0.0, 0.3854], ["Si", 0.1667, 0.3333, 0.3854], ["Si", 0.3333, 0.6667, 0.3854], ["Si", 0.3333, 0.1667, 0.3854], ["Si", 0.5, 0.5, 0.3854], ["Si", 0.6667, 0.8333, 0.3854], ["Si", 0.5, 1.0, 0.3854], ["Si", 0.6667, 0.3333, 0.3854], ["Si", 0.8333, 0.6667, 0.3854], ["Si", 0.8333, 0.1667, 0.3854], ["C", 0.1667, 0.6667, 0.3714], ["C", 0.3333, 0.0, 0.3714], ["C", 0.1667, 0.1667, 0.3714], ["C", 0.3333, 0.5, 0.3714], ["C", 0.5, 0.8333, 0.3714], ["C", 0.5, 0.3333, 0.3714], ["C", 0.6667, 0.6667, 0.3714], ["C", 0.8333, 0.0, 0.3714], ["C", 0.6667, 0.1667, 0.3714], ["C", 0.8333, 0.5, 0.3714], ["C", 0.0, 0.8333, 0.3714], ["C", 0.0, 0.3333, 0.3714], ["H", 0.1667, 0.6667, 0.3476], ["H", 0.3333, 0.0, 0.3476], ["H", 0.1667, 0.1667, 0.3476], ["H", 0.3333, 0.5, 0.3476], ["H", 0.5, 0.8333, 0.3476], ["H", 0.5, 0.3333, 0.3476], ["H", 0.6667, 0.6667, 0.3476], ["H", 0.8333, 0.0, 0.3476], ["H", 0.6667, 0.1667, 0.3476], ["H", 0.8333, 0.5, 0.3476], ["H", 0.0, 0.8333, 0.3476], ["H", 0.0, 0.3333, 0.3476], ["Si", 0.9977, 0.4984, 0.9995], ["Si", 0.1635, 0.8335, 0.9974], ["Si", 0.0046, 0.0042, 0.9989], ["Si", 0.169, 0.3347, 0.0022], ["Si", 0.3314, 0.6653, 0.998], ["Si", 0.3351, 0.1661, 0.0021], ["Si", 0.5023, 0.5036, 0.0013], ["Si", 0.6623, 0.8267, 0.0002], ["Si", 0.5024, 0.0002, 0.9993], ["Si", 0.6688, 0.3333, 0.0018], ["Si", 0.8277, 0.6639, 0.9997], ["Si", 0.8333, 0.1688, 0.0014], ["C", 0.1648, 0.6665, 0.0122], ["C", 0.3331, 0.9982, 0.0134], ["C", 0.1674, 0.1667, 0.0151], ["C", 0.3339, 0.5014, 0.0141], ["C", 0.4987, 0.8315, 0.0133], ["C", 0.5016, 0.3343, 0.014], ["C", 0.667, 0.6668, 0.0157], ["C", 0.8334, 0.9993, 0.0118], ["C", 0.6668, 0.1662, 0.015], ["C", 0.8343, 0.5017, 0.0143], ["C", 0.9975, 0.8338, 0.0121], ["C", 0.0016, 0.3342, 0.0144], ["Si", 0.1663, 0.6667, 0.055], ["Si", 0.3331, 0.9989, 0.0555], ["Si", 0.1664, 0.166, 0.0566], ["Si", 0.3336, 0.5009, 0.056], ["Si", 0.4993, 0.8325, 0.0555], ["Si", 0.5005, 0.3336, 0.0562], ["Si", 0.6667, 0.6668, 0.0566], ["Si", 0.8333, 0.9994, 0.0554], ["Si", 0.6663, 0.1661, 0.0564], ["Si", 0.8339, 0.5009, 0.0561], ["Si", 0.9995, 0.8335, 0.0551], ["Si", 0.0004, 0.334, 0.0563], ["C", 0.1667, 0.5, 0.0699], ["C", 0.3333, 0.8333, 0.0699], ["C", 0.1667, 1.0, 0.0699], ["C", 0.3333, 0.3333, 0.0699], ["C", 0.5, 0.6667, 0.0699], ["C", 0.5, 0.1667, 0.0699], ["C", 0.6667, 0.5, 0.0699], ["C", 0.8333, 0.8333, 0.0699], ["C", 0.6667, 1.0, 0.0699], ["C", 0.8333, 0.3333, 0.0699], ["C", 0.0, 0.6667, 0.0699], ["C", 0.0, 0.1667, 0.0699], ["Si", 0.1667, 0.5, 0.112], ["Si", 0.3333, 0.8333, 0.112], ["Si", 0.1667, 1.0, 0.112], ["Si", 0.3333, 0.3333, 0.112], ["Si", 0.5, 0.6667, 0.112], ["Si", 0.5, 0.1667, 0.112], ["Si", 0.6667, 0.5, 0.112], ["Si", 0.8333, 0.8333, 0.112], ["Si", 0.6667, 1.0, 0.112], ["Si", 0.8333, 0.3333, 0.112], ["Si", 0.0, 0.6667, 0.112], ["Si", 0.0, 0.1667, 0.112], ["C", 0.1667, 0.6667, 0.126], ["C", 0.3333, 0.0, 0.126], ["C", 0.1667, 0.1667, 0.126], ["C", 0.3333, 0.5, 0.126], ["C", 0.5, 0.8333, 0.126], ["C", 0.5, 0.3333, 0.126], ["C", 0.6667, 0.6667, 0.126], ["C", 0.8333, 0.0, 0.126], ["C", 0.6667, 0.1667, 0.126], ["C", 0.8333, 0.5, 0.126], ["C", 0.0, 0.8333, 0.126], ["C", 0.0, 0.3333, 0.126], ["Si", 0.1667, 0.6667, 0.168], ["Si", 0.3333, 0.0, 0.168], ["Si", 0.1667, 0.1667, 0.168], ["Si", 0.3333, 0.5, 0.168], ["Si", 0.5, 0.8333, 0.168], ["Si", 0.5, 0.3333, 0.168], ["Si", 0.6667, 0.6667, 0.168], ["Si", 0.8333, 0.0, 0.168], ["Si", 0.6667, 0.1667, 0.168], ["Si", 0.8333, 0.5, 0.168], ["Si", 0.0, 0.8333, 0.168], ["Si", 0.0, 0.3333, 0.168], ["C", 1.0, 0.5, 0.1818], ["C", 0.1667, 0.8333, 0.1818], ["C", 0.0, 0.0, 0.1818], ["C", 0.1667, 0.3333, 0.1818], ["C", 0.3333, 0.6667, 0.1818], ["C", 0.3333, 0.1667, 0.1818], ["C", 0.5, 0.5, 0.1818], ["C", 0.6667, 0.8333, 0.1818], ["C", 0.5, 1.0, 0.1818], ["C", 0.6667, 0.3333, 0.1818], ["C", 0.8333, 0.6667, 0.1818], ["C", 0.8333, 0.1667, 0.1818], ["Si", 1.0, 0.5, 0.224], ["Si", 0.1667, 0.8333, 0.224], ["Si", 0.0, 0.0, 0.224], ["Si", 0.1667, 0.3333, 0.224], ["Si", 0.3333, 0.6667, 0.224], ["Si", 0.3333, 0.1667, 0.224], ["Si", 0.5, 0.5, 0.224], ["Si", 0.6667, 0.8333, 0.224], ["Si", 0.5, 1.0, 0.224], ["Si", 0.6667, 0.3333, 0.224], ["Si", 0.8333, 0.6667, 0.224], ["Si", 0.8333, 0.1667, 0.224], ["C", 0.1667, 0.6667, 0.238], ["C", 0.3333, 0.0, 0.238], ["C", 0.1667, 0.1667, 0.238], ["C", 0.3333, 0.5, 0.238], ["C", 0.5, 0.8333, 0.238], ["C", 0.5, 0.3333, 0.238], ["C", 0.6667, 0.6667, 0.238], ["C", 0.8333, 0.0, 0.238], ["C", 0.6667, 0.1667, 0.238], ["C", 0.8333, 0.5, 0.238], ["C", 0.0, 0.8333, 0.238], ["C", 0.0, 0.3333, 0.238], ["H", 0.1667, 0.6667, 0.2618], ["H", 0.3333, 0.0, 0.2618], ["H", 0.1667, 0.1667, 0.2618], ["H", 0.3333, 0.5, 0.2618], ["H", 0.5, 0.8333, 0.2618], ["H", 0.5, 0.3333, 0.2618], ["H", 0.6667, 0.6667, 0.2618], ["H", 0.8333, 0.0, 0.2618], ["H", 0.6667, 0.1667, 0.2618], ["H", 0.8333, 0.5, 0.2618], ["H", 0.0, 0.8333, 0.2618], ["H", 0.0, 0.3333, 0.2618], ["Si", 0.3235, 0.3509, 0.6571], ["O", 0.841, 0.6772, 0.7115], ["La", 0.8829, 0.436, 0.8715], ["O", 0.4, 0.838, 0.817], ["O", 0.7657, 0.8217, 0.7611], ["O", 0.1265, 0.9401, 0.7057], ["La", 0.6879, 0.6568, 0.8677], ["O", 0.5121, 0.0035, 0.9635], ["O", 0.8313, 0.6867, 0.6452], ["O", 0.3513, 0.592, 0.7628], ["La", 0.7759, 0.4906, 0.6752], ["Si", 0.1723, 0.1354, 0.7905], ["O", 0.588, 0.5662, 0.8172], ["O", 0.8351, 0.1882, 0.9647], ["La", 0.0174, 0.8697, 0.9033], ["La", 0.293, 0.874, 0.6889], ["O", 0.1653, 0.8285, 0.6472], ["O", 0.1427, 0.4936, 0.8885], ["N", 0.3113, 0.4139, 0.6906], ["Si", 0.6785, 0.003, 0.6602], ["N", 0.2217, 0.8531, 0.8596], ["La", 0.9268, 0.0675, 0.8423], ["O", 0.9717, 0.4701, 0.9631], ["La", 0.9924, 0.3068, 0.6865], ["O", 0.3257, 0.6577, 0.9617], ["O", 0.7174, 0.998, 0.694], ["La", 0.4048, 0.9935, 0.7753], ["O", 0.0367, 0.0403, 0.9613], ["O", 0.9429, 0.0433, 0.8926], ["O", 0.4301, 0.0699, 0.9011], ["Si", 0.8278, 0.3809, 0.766], ["O", 0.6665, 0.2357, 0.7543], ["O", 0.9661, 0.8626, 0.8493], ["O", 0.4507, 0.0884, 0.7188], ["N", 0.129, 0.7978, 0.8053], ["O", 0.3529, 0.6813, 0.7059], ["N", 0.2356, 0.7759, 0.7433], ["Si", 0.672, 0.6667, 0.9445], ["O", 0.8172, 0.5237, 0.7601], ["O", 0.5177, 0.5234, 0.9653], ["Si", 0.6083, 0.2359, 0.7198], ["O", 0.1966, 0.5894, 0.8328], ["O", 0.3637, 0.6548, 0.6502], ["O", 0.68, 0.8638, 0.6444], ["O", 0.1721, 0.3331, 0.6423], ["O", 0.5274, 0.9958, 0.6481], ["La", 0.8839, 0.8766, 0.6829], ["O", 0.1957, 0.0412, 0.7643], ["O", 0.6795, 0.86, 0.8462], ["N", 0.8569, 0.3529, 0.8018], ["O", 0.7464, 0.269, 0.6994], ["Si", 0.2297, 0.7591, 0.829], ["O", 0.9821, 0.4763, 0.6489], ["La", 0.0207, 0.7748, 0.7537], ["Si", 0.1249, 0.9049, 0.8345], ["O", 0.3252, 0.1745, 0.9653], ["O", 0.1792, 0.3239, 0.9651], ["O", 0.2452, 0.2392, 0.9175], ["La", 0.5138, 0.9849, 0.8618], ["O", 0.0182, 0.1351, 0.7861], ["Si", 0.8272, 0.3283, 0.9487], ["La", 0.7566, 0.0035, 0.9227], ["O", 0.7599, 0.1775, 0.8497], ["La", 0.4478, 0.3315, 0.831], ["Si", 0.1903, 0.1867, 0.9504], ["Si", 0.7214, 0.1956, 0.8147], ["O", 0.0046, 0.0166, 0.6444], ["O", 0.7021, 0.0506, 0.7971], ["O", 0.3707, 0.5024, 0.8648], ["O", 0.8164, 0.15, 0.6449], ["La", 0.6314, 0.5862, 0.7394], ["O", 0.7832, 0.7936, 0.9197], ["O", 0.5716, 0.5594, 0.9157], ["O", 0.1585, 0.8388, 0.9615], ["O", 0.5793, 0.662, 0.6931], ["O", 0.5159, 0.865, 0.7519], ["O", 0.1124, 0.3286, 0.839], ["O", 0.57, 0.3643, 0.7149], ["La", 0.3413, 0.8602, 0.9295], ["O", 0.4767, 0.48, 0.6431], ["O", 0.7993, 0.6511, 0.9635], ["O", 0.0115, 0.1381, 0.7135], ["La", 0.5411, 0.2947, 0.9174], ["O", 0.9548, 0.3675, 0.7467], ["Si", 0.359, 0.7219, 0.7422], ["La", 0.5765, 0.7662, 0.8009], ["La", 0.125, 0.4069, 0.7865], ["O", 0.6152, 0.3902, 0.8694], ["O", 0.6586, 0.8029, 0.9636], ["La", 0.2488, 0.1748, 0.7191], ["O", 0.5543, 0.1722, 0.8163], ["O", 0.5229, 0.8527, 0.9032], ["O", 0.2964, 0.3046, 0.7834], ["O", 0.3232, 0.2009, 0.6475], ["O", 0.6379, 0.3159, 0.6437], ["O", 0.8901, 0.6377, 0.8884], ["N", 0.783, 0.2903, 0.9136], ["La", 0.3265, 0.5026, 0.922], ["La", 0.7962, 0.0435, 0.7481], ["N", 0.1975, 0.0844, 0.8245], ["Si", 0.4137, 0.6017, 0.6828], ["Si", 0.2107, 0.4765, 0.8574], ["O", 0.6861, 0.3313, 0.9653]]}, "definitions": "The barrier for holes is the channel's valence edge less the insulator's, and that for electrons is the insulator's conduction edge less the channel's. By our own rule, the glass's valence edge passes over one filled level for every 20 anions, which in oxides usually puts it 0.2 to 0.7 eV under the highest, and with nitrogen can put it further. Its conduction edge passes over up to as many empty levels that are spread over fewer than ten atoms.", "run_times": ["r²SCAN and HSE06 on the channel's crystal (8 atoms): 8 s on 16 vCPUs (Intel Xeon).", "melt, quench and vibrations of the glass with PET-MAD, 6 runs (105 atoms): 1,453 to 2,570 s each on 4 vCPUs (AMD EPYC, Intel Xeon).", "r²SCAN relaxation of the glass in the DFT code, 6 runs (105 atoms): 165 to 677 s each on 16 vCPUs (AMD EPYC).", "levels of the glass in the DFT code, once with HSE06 and twice with dielectric-dependent PBE0, 6 runs (105 atoms): 251 to 598 s each on 16 vCPUs (AMD EPYC, Intel Xeon).", "melt and quench of the insulator on the channel with PET-MAD, 10 runs (271 atoms): 1,059 to 2,061 s each on 16 vCPUs (AMD EPYC).", "r²SCAN relaxation of the stack in the DFT code, 10 runs (367 atoms): 208 to 428 s each on 16 vCPUs (AMD EPYC, Intel Xeon)."]}